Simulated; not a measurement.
{"formula": "La3Mg2Ag", "space_group": "Cmmm", "property": "optical response and colour of a metal", "method": {"name": "r²SCAN", "program": "dft", "known_error": "In our tests on 21 metals, its reflectance near 633 nm missed the measured one by 4 percentage points in the median, but by 19 to 28 in copper, TiN and AuAl₂, and in an earlier test by 38 in VN."}, "notes": ["The spectrum is that of independent particles, without local fields or spin–orbit coupling. The free electrons' damping isn't calculated, but taken as 0.1 eV. The transitions between bands are smeared by 0.1 eV, and their lifetimes, which would smooth peaks and dips, are left out.", "A reflectance is a flat surface's at normal incidence, and the colour is that of its mirror reflection in daylight. They and ε are means over polarisations. The film is free-standing and has that mean ε, and the sunlight is AM1.5G. The sphere is far smaller than the wavelength, and a value for a range is a mean over photon energy. The dip is the lowest clear local minimum from 390 to 750 nm, and its place is only rough.", "r²SCAN misplaces the f levels of La, so the transitions from or to them are unreliable.", "The lowest plasmon is taken as the first energy at which ε₁ rises through zero with an ε₂ under 2, or under 5 if that zero is sharp. The strongest peak of energy loss can lie far higher. Over 8 eV ε₁ often grazes zero, so the plasmon can be many eV wide, and another zero could have counted. Its energy hasn't been tested against measurement."], "caution": "The crystal's structure or ground state is in some doubt; see the notes after the results.", "structure": {"cell": {"a": 5.555, "b": 16.626, "c": 3.913}, "sites": [["La", "2a", 0, 0, 0], ["La", "4i", 0, 0.3442, 0], ["Mg", "4j", 0, 0.178, 0.5], ["Ag", "2c", 0.5, 0, 0.5]], "relaxed_in": "r²SCAN", "starting_structure": "a calculated one from the Alexandria database"}, "values": {"unscreened_plasma_energy_of_free_electrons_eV": 2.91, "least_unscreened_plasma_energy_over_polarisations_eV": 2.86, "polarisation_of_plasmon_and_onset": "none, as they are those of the mean ε", "lowest_plasmon_eV": 10.48, "interband_onset_eV": null, "reflectance_percent": {"450 nm": 54, "550 nm": 56, "633 nm": 60, "650 nm": 62}, "permittivity_at_633_nm": {"ε1": -7.1, "ε2": 15}, "dip_in_reflectance": {"wavelength_nm": 570, "reflectance_percent": 55}, "interband_ε2": {"0.5 eV": 58, "0.75 eV": 35, "1 eV": 32, "1.25 eV": 33, "1.5 eV": 25, "2 eV": 14, "3 eV": 8.5, "5 eV": 4.0}, "plasmonic_quality_−ε1/ε2_at_633_nm": 0.48, "colour_CIELAB": {"L*": 80, "a*": -2, "b*": 2, "C*": 3}, "sunlight_absorbed_by_an_opaque_piece_percent": 39, "daylight_through_a_10_nm_film_percent": 29, "width_of_hyperbolic_range_eV": 0.0, "absorption_of_a_small_sphere_in_water_um2_per_um3": {"400 to 700 nm": 23, "700 to 1350 nm": 5.2}, "mean_interband_ε2_from_800_to_2500_nm": 34}, "ground_state": {"method": "r²SCAN", "program": "dft", "energy_above_hull_meV_per_atom": 16, "magnetic_order": "none"}, "notes_on_the_results": {"notes": ["The free electrons' plasma energy is 2.91 eV (2.9 along a, 3.0 along b and 2.9 along c). The mean ε₁ first rises through zero at 1.02 eV, but with an ε₂ of 33 that is too damped to count as a plasmon. The lowest zero that is sharp, or has little loss, is the plasmon at 10.48 eV. By axis, the lowest plasmons are: none under 8 eV (a zero at 0.94 eV is too damped) along a, none under 8 eV (a zero at 4.93 eV is too damped) along b and 4.93 eV along c.", "Up to 8 eV, the mean ε₂ of the transitions between bands has a local peak of 5.7 at 5.2 eV. It is already over 1 at 0.3 eV, the lowest energy that is looked at, so no onset is given. A clear window, in which it stays under 1 just above the plasmon, is looked for only where the plasmon lies under 5 eV.", "At 633 nm, depending on the polarisation, it reflects 62% along a, 61% along b and 58% along c, a contrast of 4 points.", "Between 0.5 and 5 eV, a small sphere of it in water absorbs with its most prominent peak at 4.60 eV, where its cross-section for each volume is 104 μm² per μm³ and ε is −1.9 + 3.9i for the polarisation that absorbs most. The sphere's plasmon needs ε₁ near −3.5 and a small ε₂.", "From 0.94 eV to 1.25 eV, ε₁ is negative for one polarisation and positive for another. But to count as hyperbolic it has to be larger in size than ε₂ in both, and no such range is 0.05 eV wide. Within that stretch it comes nearest at 1.17 eV, where ε is 2.7 + 33i along a, −2.9 + 34i along b and −3.1 + 34i along c.", "The remaining notes are on the crystal's structure and ground state.", "Another structure of this formula, one from Alexandria in space group P4/mmm, lies 5 meV per atom below the crystal."]}, "run_times": {"this_property": ["r²SCAN single point with independent-particle optics (6 atoms, 336 k-points, 168-point k-mesh for the optics, 123 bands, k·p interpolation between the k-points): 58 s on 4 vCPUs (AMD EPYC)."]}}